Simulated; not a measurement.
{"formula": "WRu7", "space_group": "P-6m2", "property": "phonon spectrum", "method": {"name": "harmonic phonons by finite displacements in r²SCAN", "program": "The DFT code for the forces and phonopy 4.13 for the interpolation, with our own scripts for the force constants and sums", "known_error": "In our tests on crystals that r²SCAN makes metals without moments, the entropy at 298 K was typically 2% from the measured one and at worst 13% too low (13 crystals), the highest optical frequency at Γ, without any longitudinal shift, typically 4% and at worst 14% (14), and the zone's boundary wasn't tested."}, "notes": ["The force constants are from frozen waves at 6 distinct wavevectors, on a superlattice that is at least 10 Å across.", "The electrons are smeared by 0.15 eV, which weakens any anomaly that comes from the Fermi surface.", "The sums over the modes are given whether or not the crystal survives to each temperature, and leave out anharmonicity, thermal expansion and the electrons' part.", "The k-points can move a metal's low modes far: in our tests a denser mesh raised one by half in one metal, and made a large imaginary one real in another.", "An instability that the Fermi surface causes between the calculated wavevectors could be missed, as could a weak one to a uniform strain.", "The Debye temperature is that of a Debye spectrum with the same mean frequency, and can lie far from the usual one, which rests on the sound waves.", "The dispersion's lines are in the reciprocal axes of the conventional cell, and run from Γ up to the wave that doubles the primitive cell. A point with * is interpolated, which is least sure for the lowest branches, and can make a real mode imaginary.", "The values leave out spin–orbit coupling."], "values": {"has_imaginary_modes": false, "highest_frequency_cm-1": 268, "optical_frequencies_at_gamma_cm-1": [121, 121, 129, 133, 163, 163, 173, 173, 180, 180, 187, 187, 197, 199, 201, 201, 214, 226, 226, 235, 246], "frequencies_at_zone_boundary_cm-1": {"M": [108, 108, 119, 126, 153, 159, 166, 177, 179, 181, 182, 188, 198, 200, 207, 210, 211, 212, 227, 227, 232, 237, 240, 247], "A": [112, 112, 131, 131, 136, 145, 145, 165, 165, 173, 173, 174, 186, 188, 188, 189, 205, 213, 244, 244, 246, 246, 253, 268], "L": [134, 136, 141, 147, 161, 161, 165, 168, 175, 177, 182, 183, 194, 221, 222, 227, 233, 236, 239, 240, 249, 253, 254, 261]}, "dispersion_cm-1": {"(ζ, 0, 0)": {"ζ = 0": [0, 0, 0, 121, 121, 129, 133, 163, 163, 173, 173, 180, 180, 187, 187, 197, 199, 201, 201, 214, 226, 226, 235, 246], "ζ = 1/8*": [35, 36, 63, 124, 129, 133, 136, 162, 163, 175, 179, 183, 186, 186, 186, 199, 200, 204, 204, 217, 227, 228, 236, 244], "ζ = 1/4*": [68, 69, 117, 126, 133, 148, 152, 160, 164, 179, 184, 184, 188, 190, 199, 202, 203, 210, 211, 224, 231, 234, 238, 239], "ζ = 3/8*": [95, 95, 124, 130, 150, 156, 165, 169, 171, 181, 182, 182, 195, 198, 206, 207, 208, 213, 221, 230, 231, 237, 238, 244], "ζ = 1/2": [108, 108, 119, 126, 153, 159, 166, 177, 179, 181, 182, 188, 198, 200, 207, 210, 211, 212, 227, 227, 232, 237, 240, 247]}, "(ζ, ζ, 0)": {"ζ = 0": [0, 0, 0, 121, 121, 129, 133, 163, 163, 173, 173, 180, 180, 187, 187, 197, 199, 201, 201, 214, 226, 226, 235, 246], "ζ = 1/6*": [77, 81, 128, 133, 136, 141, 159, 163, 164, 182, 182, 185, 188, 193, 203, 204, 205, 211, 214, 226, 232, 236, 237, 240], "ζ = 1/4*": [104, 113, 133, 141, 150, 152, 164, 166, 178, 184, 185, 187, 192, 201, 208, 210, 210, 217, 226, 228, 232, 236, 242, 244], "ζ = 1/3*": [113, 133, 136, 141, 142, 157, 164, 174, 176, 185, 186, 194, 196, 204, 204, 214, 215, 216, 223, 231, 234, 239, 240, 246], "ζ = 1/2": [108, 108, 119, 126, 153, 159, 166, 177, 179, 181, 182, 188, 198, 200, 207, 210, 211, 212, 227, 227, 232, 237, 240, 247]}, "(0, 0, ζ)": {"ζ = 0": [0, 0, 0, 121, 121, 129, 133, 163, 163, 173, 173, 180, 180, 187, 187, 197, 199, 201, 201, 214, 226, 226, 235, 246], "ζ = 1/8*": [37, 37, 65, 126, 126, 132, 135, 152, 152, 173, 173, 184, 184, 197, 198, 199, 199, 207, 207, 217, 228, 228, 240, 245], "ζ = 1/4": [69, 69, 119, 136, 136, 142, 143, 143, 149, 169, 169, 187, 187, 196, 197, 200, 200, 214, 227, 227, 238, 238, 246, 255], "ζ = 3/8*": [95, 95, 132, 139, 139, 142, 142, 165, 165, 165, 180, 180, 184, 191, 193, 193, 193, 213, 240, 240, 245, 245, 252, 265], "ζ = 1/2": [112, 112, 131, 131, 136, 145, 145, 165, 165, 173, 173, 174, 186, 188, 188, 189, 205, 213, 244, 244, 246, 246, 253, 268]}}, "density_of_states": {"bin_width_cm-1": 20, "percent_of_modes": [0, 0, 0, 1, 1, 3, 9, 12, 12, 17, 16, 15, 13, 1]}, "mean_frequency_cm-1": 189, "mean_frequency_by_element_cm-1": {"W": 143, "Ru": 196}, "debye_temperature_of_the_mean_frequency_K": 364, "widest_gap_cm-1": 0, "zero_point_energy_meV_per_atom": 35.2, "vibrational_free_energy_meV_per_atom": {"50 K": 35, "100 K": 33, "200 K": 19, "298 K": -7, "600 K": -126, "1000 K": -343}, "vibrational_entropy_J_per_K_mol_atoms": {"50 K": 1.3, "100 K": 7.4, "200 K": 19.9, "298 K": 28.9, "600 K": 45.6, "1000 K": 58.2}, "isochoric_heat_capacity_J_per_K_mol_atoms": {"50 K": 4.1, "100 K": 14.0, "200 K": 21.3, "298 K": 23.2, "600 K": 24.5, "1000 K": 24.8}, "isochoric_specific_heat_at_298_K_J_per_g_K": 0.208, "mean_on_site_force_constant_N_per_m": {"W": 236, "Ru": 239}, "rms_displacement_along_one_axis_at_298_K_Å": {"W": 0.049, "Ru": 0.049}, "rms_displacement_along_one_axis_at_0_K_Å": {"W": 0.026, "Ru": 0.03}, "rms_displacement_by_axis_at_298_K_Å": {"W": {"c": 0.052, "perpendicular to c": 0.048}, "Ru": {"c": 0.051, "perpendicular to c": 0.049}}}, "structure": {"cell": {"a": 5.44, "c": 4.299}, "sites": [["W", "1a", 0, 0, 0], ["Ru", "1d", "1/3", "2/3", 0.5], ["Ru", "3j", 0.4966, 0.5034, 0], ["Ru", "3k", 0.8309, 0.1691, 0.5]], "relaxed_in": "r²SCAN", "starting_structure": "an ordered model of a disordered alloy, made by putting other elements into a structure from the Materials Project or the Crystallography Open Database and relaxing it with the learned potential PET-OMat"}, "ground_state": {"method": "r²SCAN", "program": "dft", "energy_above_hull_meV_per_atom": 0, "magnetic_order": "none"}, "notes_on_the_results": {"notes": ["The zone's boundary is listed only where a wave doubles the cell. The softest mode there has 50% of its kinetic energy on Ru and 50% on W, and moves the atoms mostly perpendicular to c. W moves furthest.", "The spectrum has no gap wider than 6 cm⁻¹."]}, "run_times": {"this_property": ["r²SCAN single point (8 atoms, 1,200 k-points): 16 s on 4 vCPUs (AMD EPYC).", "r²SCAN single point, 36 runs: from 24 s (8 atoms, 1,200 k-points) to 4.0 min (32 atoms, 300 k-points) on 16 vCPUs (AMD EPYC), summing to 65 min.", "phonopy, phonon spectrum and thermal properties from given force constants (8 atoms): 2 s on 4 vCPUs (AMD EPYC).", "phonopy, phonon density of states from given force constants (8 atoms): 1 s on 4 vCPUs (Intel Xeon).", "phonopy, phonon dispersion from given force constants (8 atoms): 1 s on 4 vCPUs (Intel Xeon).", "Together these used 17 vCPU-hours."]}}